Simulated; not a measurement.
{"formula": "Cu3GaAl2Se6", "space_group": "C2", "property": "point defect", "of": {"defect": "interstitial H"}, "method": {"name": "HSE06 supercell at one k-point, with the atoms held where r²SCAN left them after a search in PBEsol, and corrected for its size", "program": "VASP 6.6.1, with our DFT code for the band gap and the permittivities, and pydefect 0.10.1 for the correction", "known_error": "Hydrogen's levels were 0.09 eV from measured ones on average in eight semiconductors."}, "notes": ["Charges from +1 to −1 were calculated, in a supercell of 72 atoms whose images lie 11.1 Å apart. There, at one mean-value k-point, away from Γ, VASP relaxed twelve defect structures with PBEsol, and then, with r²SCAN, the best at each charge that the defect held. A relaxation stops, often at its first step in the second functional, once it is predicted to gain under 4 meV more in the first or 8 meV in the second, and that gain is counted. One that runs out of steps may have up to 50 meV left. The size correction (after Kumagai and Oba) uses a static permittivity of 9.6 to 10.1 by axis.", "Only its likeliest places were calculated, so a lower one may have been missed. Only the nearest neighbours are listed, so longer bonds may be left out.", "The remaining notes are on the crystal's structure and ground state.", "r²SCAN puts Cu's and Ag's filled d levels too high, so such a compound's gap is typically 0.6 to 1.1 eV too narrow, and can close."], "caution": "Some of these results are doubtful; see the notes after them.", "structure": {"cell": {"a": 7.919, "b": 11.061, "c": 12.521, "beta": 108.43}, "sites": [["Cu", "2a", 0, 0, 0], ["Cu", "2b", 0, 0.2517, 0.5], ["Cu", "4c", 0.1665, 0.5008, 0.3336], ["Cu", "4c", 0.1666, 0.75, 0.8328], ["Ga", "4c", 0.1668, 0.2505, 0.8337], ["Al", "2a", 0, 0.5005, 0], ["Al", "2b", 0, 0.7507, 0.5], ["Al", "4c", 0.1669, 1.0006, 0.3334], ["Se", "4c", 0.0822, 0.6245, 0.1665], ["Se", "4c", 0.0814, 0.8758, 0.6656], ["Se", "4c", 0.0834, 0.3765, 0.6662], ["Se", "4c", 0.0845, 0.1244, 0.1669], ["Se", "4c", 0.25, 0.3762, 0.0013], ["Se", "4c", 0.2495, 0.626, 0.5011]], "relaxed_in": "r²SCAN", "starting_structure": "a guess, made by putting other elements into another crystal's structure, and relaxing or resizing it with learned potentials"}, "values": {"host_band_gap_eV": 1.91, "stable_charges": [1, -1], "transition_levels": [{"charges": "+1/-1", "above_valence_band_eV": 0.95, "below_conduction_band_eV": 0.96}]}, "ground_state": {"method": "r²SCAN", "program": "our DFT code", "energy_above_hull_meV_per_atom": 1, "magnetic_order": "none"}, "notes_on_the_results": {"notes": ["VASP then ran HSE06 on four of the defect's structures and on the perfect cell, with the atoms held. Those are the states that were stable in r²SCAN or might become so, and the hybrid hasn't tested any other charge. The valence-band top is the perfect cell's highest level, moved by r²SCAN's step from its k-point to the true top, and the gap of 1.9 eV is HSE06's by our DFT code.", "As the Fermi level rises through the gap, the defect's charge goes from +1 to −1. (+1/−1) lies 0.95 eV above the valence-band top and 0.96 eV below the conduction-band bottom. It takes more than one electron at once (negative U), and there the charge 0 lies 0.25 eV higher.", "Counting from the valence-band top, the study from r²SCAN's energies, in the same gap, has (+1/−1) at 0.99 eV.", "At a charge of +1, it has 1 Se at 1.57 Å and 1 Cu at 1.78 Å. At a charge of −1, it has 1 Ga at 1.76 Å and 1 Al at 1.77 Å.", "At a charge of +1, HSE06 leaves a force of 0.8 eV/Å, net of any in the perfect cell, on an atom, so that state might gain up to some tenths of an eV by relaxing."]}, "run_times": {"this_property": ["Our DFT code, r²SCAN single point (24 atoms, 24 k-points): 23 s on 4 vCPUs (AMD EPYC).", "Our DFT code, HSE06 single point with band energies (24 atoms, 45 k-points, bands at 1 k-point): 8.0 min on 32 vCPUs (AMD EPYC).", "Our DFT code, r²SCAN single point with band energies (24 atoms, 45 k-points, bands at 4 k-points): 18 s on 16 vCPUs (AMD EPYC).", "Our DFT code, r²SCAN DFPT Γ-point phonons, permittivity and Born charges with their ground state (24 atoms, 45 k-points, 192-point k-mesh for the density and further k-points of its own for the field's response): 12 min on 16 vCPUs (AMD EPYC).", "pydefect, finite-size charge corrections, 17 runs: 2 to 4 s each on 4 vCPUs, summing to 51 s.", "Its runs, timed or not, include those on the perfect crystal, and the semilocal search for the defect's structures."]}}